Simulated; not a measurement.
{"formula": "Cs2As2H5", "space_group": "Cc", "property": "band gap", "method": {"name": "HSE06, without phonons or spin–orbit coupling", "program": "dft", "known_error": "In our tests HSE06 closed several narrow gaps, of up to 0.3 eV, and an optical one of 0.75 eV. A zero can also be false where the real crystal has a lower symmetry."}, "caution": "The crystal's structure or ground state is in some doubt; see the notes after the results.", "values": {"band_gap_eV": 0.0}, "structure": {"cell": {"a": 16.826, "b": 5.88, "c": 10.492, "beta": 127.97}, "sites": [["Cs", "4a", 0, 0.2387, 0], ["Cs", "4a", 0.2468, 0.2399, 0.8904], ["As", "4a", 0.1183, 0.2272, 0.4489], ["As", "4a", 0.3454, 0.2825, 0.6551], ["H", "4a", 0.0024, 0.2568, 0.5919], ["H", "4a", 0.1023, 0.4629, 0.3771], ["H", "4a", 0.3497, 0.0549, 0.7289], ["H", "4a", 0.482, 0.3036, 0.8037], ["H", "4a", 0.4898, 0.2442, 0.1494]], "relaxed_in": "r²SCAN", "starting_structure": "a calculated one from the Alexandria database"}, "ground_state": {"method": "r²SCAN", "program": "dft", "energy_above_hull_meV_per_atom": 96, "band_gap_eV": 0.0, "magnetic_order": "none"}, "notes_on_the_results": {"notes": ["The bands touch, cross or nearly do, so any gap is under 0.05 eV.", "The band edges aren't followed once the gap has closed, so how far the bands overlap or have crossed is unknown.", "The remaining notes are on the crystal's structure and ground state.", "The ground state's bands, in r²SCAN, touch or overlap only slightly, and that functional can close a real gap."]}, "run_times": {"this_property": ["HSE06 single point with band energies (18 atoms, 45 k-points, bands at 6 k-points): 24 s on 32 vCPUs (Intel Xeon)."]}}